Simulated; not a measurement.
{"subject": "Segregation of Cu in place of Ru to the metastable form of the coincidence interface of RuAl(110) with O-terminated α-quartz SiO2(0001)", "series": ["Guests in place of Ru at the metastable form of the coincidence interface of RuAl(110) with O-terminated α-quartz SiO2(0001), in which the guest changes", "Cu in place of Ru at the interfaces of RuAl (CsCl type), in which the other material or the faces that meet changes"], "method": "Plane-wave PAW r²SCAN, at a cutoff of 540 eV, with no spin–orbit coupling, zero-point energy or entropy. The periodic cell has 234 sites and one guest for every 1.26 nm² of the interface, 8.4 Å from its images. Its size is fixed, and its second interface, whose atoms are held, is 13.8 Å away across the RuAl. The learned potential PET-MAD proposed forms at the interface from 67 starts. r²SCAN relaxed 8 of those forms, mostly the likeliest to be lowest. The perfect crystal, in a cell of 128 sites, was searched likewise. Throughout, the perfect crystal included, the guest replaces one Ru atom. It may prefer another sort of site, which isn't compared here. A guest beside a vacancy wasn't tried, and a large one may lie lower there. Nor was it tried on the sites of the SiO2 or inside that, where it may lie lower. Relaxations ran to 0.015 eV/Å, looser than the program's default, on 3 k-points with a Gaussian smearing of 0.25 eV. Each energy is a single point on 19 k-points, at a smearing of 0.15 eV, with a search for lower electronic states, extrapolated to no smearing. In those the program solves a few k-points and interpolates to the rest, which isn't its default, and the search's trials take a coarser mesh. The other cells' meshes are about as dense. The other methods are such single points on r²SCAN's lowest structures, scaled to their own volume of RuAl: PBEsol (510 eV, lengths × 0.9975) and RPBE (510 eV, lengths × 1.0131). Neighbours are an element's atoms up to 1.25 times as far as its nearest. A segregation energy is a form's energy less that of the guest's lowest form in the perfect crystal, so a negative one means that the interface binds it. Whether the guest would dissolve or precipitate isn't tested.", "known_errors": "In our tests on 6 cases at interfaces, twice the area moved the lowest segregation energy by 0.04 eV on average (8% of the mean size, and at most 0.11 eV), and the change in the work of separation by 0.07 eV on average (8% of the mean size, and at most 0.18 eV). Harder searches on other potentials found a form over 0.05 eV lower, in the bulk or at the interface, in none of 20 random cases, and on the faces in 4 of 20. None of those tests had a compound wire or SiO2. ", "lab_check": "Too few measurements could be compared to pass or fail our segregation energies at interfaces. Against the only one, a loosely measured enthalpy at Al's interface with Al₂O₃, r²SCAN bound the guest too weakly, by 57% of the measured size.", "clean_interface": {"method": "r²SCAN", "surface_cells_of_wire_and_partner": [10, 6], "angle_between_their_shortest_lattice_vectors_deg": 0.0, "wire_strain_percent": 0, "partner_principal_strains_percent": [1.1, -1.0], "wire_thickness_A": 13.8, "partner_thickness_A": 10.8, "wire_atoms_in_a_full_layer": 20, "wire_atoms_added_at_the_interface": 12, "wires_outer_layers": [{"atoms": 12, "spacing_from_the_partners_first_layer_A": 1.1}], "pairs_across_the_interface": {"Al-O": {"shortest_A": 1.73, "within_2.24_A": {"pairs_per_nm2": 11.9, "mean_A": 1.87}}, "Al-Si": {"shortest_A": 2.62, "within_2.78_A": {"pairs_per_nm2": 0.8, "mean_A": 2.62}}, "Ru-O": {"shortest_A": 2.02, "within_2.54_A": {"pairs_per_nm2": 5.6, "mean_A": 2.19}}, "Ru-Si": {"shortest_A": 2.67, "within_3.08_A": {"pairs_per_nm2": 1.6, "mean_A": 2.83}}}, "work_of_separation_J_m2": 5.75, "parted_face": "The faces keep the interface's own arrangement or number of atoms, so they aren't both perfect.", "work_of_adhesion_against_a_perfect_face_J_m2": 5.1, "work_of_parting_one_layer_within_the_wire_J_m2": 2.83, "bonds_that_the_partners_bare_face_formed_A": {"O-O": [1.45, 1.61, 1.61, 1.62, 1.62]}, "partner": "Every layer of it has distorted, by 0.16 to 1.11 Å.", "doubts": ["Some of these results are doubtful; see the notes after them."], "found_by": "learned potentials' searches over translations and the number of the wire's formula units, with the lowest forms relaxed in r²SCAN. The orientation and termination were chosen, and the interface was kept sharp.", "antisites": "The clean interface already has Ru on sites of the crystal's Al (0.5 to 2.6 Å from the plane). Sites here are named by their atoms in the clean cell. So a guest or vacancy in such an atom's place is really on the other sublattice, and its binding includes that antisite's removal, while the other element in its place restores the crystal's order.", "notes_on_the_results": {"doubts": ["It has an electronic state 0.21 eV a cell below the one in which it was relaxed."]}}, "doubts": ["Some of these results are doubtful; see the notes after them."], "in_the_perfect_crystal": [{"form": "in place of Ru", "r²SCAN": {"site_without_the_guest": {"neighbours": "8 Al at a mean 2.58 Å and 6 Ru at a mean 2.98 Å", "Voronoi_volume_A3": 13.3}, "guest_to_neighbours_A": {"Al": [2.64, 2.64, 2.64, 2.64, 2.64, 2.64, 2.64, 2.64], "Ru": [2.93, 2.93, 2.93, 2.93, 2.93, 2.93]}, "guest_Voronoi_volume_A3": 13.7, "largest_move_of_the_host_A": 0.06, "guest_Bader_charge_e": -0.72, "guest_Hirshfeld_moment_muB": 0.0}, "PBEsol": {"guest_Hirshfeld_moment_muB": 0.0}, "RPBE": {"guest_Hirshfeld_moment_muB": 0.0}}], "at_the_interface": [{"form": "off its site, 0.7 Å from the plane, with one Ru site left empty 2.6 Å away", "such_places_per_nm2": 0.79, "r²SCAN": {"site_without_the_guest": {"neighbours": "2 O at a mean 2.29 Å, 2 Ru at a mean 2.50 Å, 5 Al at a mean 2.72 Å and 1 Si at a mean 2.67 Å", "Voronoi_volume_A3": 13.7}, "guest_off_that_site_A": 2.56, "guest_to_neighbours_A": {"O": [2.04], "Al": [2.46, 2.87, 2.94], "Ru": [2.5, 2.58]}, "guest_Voronoi_volume_A3": 17.1, "largest_move_of_the_host_A": 0.55, "guest_Bader_charge_e": 0.07, "guest_Hirshfeld_moment_muB": 0.01, "segregation_energy_eV": -1.18}, "PBEsol": {"guest_Hirshfeld_moment_muB": 0.0}, "RPBE": {"guest_Hirshfeld_moment_muB": 0.0}}, {"form": "in place of Ru, 0.8 Å from the plane (the roomiest site)", "such_places_per_nm2": 0.79, "r²SCAN": {"site_without_the_guest": {"neighbours": "1 O at a mean 2.20 Å, 4 Ru at a mean 2.50 Å and 3 Al at a mean 2.84 Å", "Voronoi_volume_A3": 16.4}, "guest_to_neighbours_A": {"O": [2.08], "Ru": [2.47, 2.58, 2.64, 2.75], "Al": [2.69, 2.77, 2.96]}, "guest_Voronoi_volume_A3": 16.7, "largest_move_of_the_host_A": 0.23, "guest_Bader_charge_e": 0.15, "guest_Hirshfeld_moment_muB": 0.03, "segregation_energy_eV": -0.88}}, {"form": "in place of Ru, 0.6 Å from the plane", "such_places_per_nm2": 0.79, "r²SCAN": {"site_without_the_guest": {"neighbours": "1 O at a mean 2.17 Å, 4 Ru at a mean 2.65 Å and 4 Al at a mean 2.80 Å", "Voronoi_volume_A3": 15.6}, "guest_to_neighbours_A": {"O": [2.07], "Al": [2.42, 2.57, 2.92], "Ru": [2.62, 2.67, 2.71, 2.86]}, "guest_Voronoi_volume_A3": 16.0, "largest_move_of_the_host_A": 0.31, "guest_Bader_charge_e": -0.19, "guest_Hirshfeld_moment_muB": 0.02, "segregation_energy_eV": -0.78}}, {"form": "in place of Ru, 0.5 Å from the plane", "such_places_per_nm2": 0.79, "r²SCAN": {"site_without_the_guest": {"neighbours": "2 O at a mean 2.17 Å and 4 Ru at a mean 2.54 Å", "Voronoi_volume_A3": 14.7}, "guest_to_neighbours_A": {"O": [2.02, 2.18], "Ru": [2.5, 2.55, 2.66, 2.71]}, "guest_Voronoi_volume_A3": 15.4, "largest_move_of_the_host_A": 0.32, "guest_Bader_charge_e": 0.39, "guest_Hirshfeld_moment_muB": 0.08, "segregation_energy_eV": -0.31}}, {"form": "in place of Ru, 0.7 Å from the plane", "such_places_per_nm2": 0.79, "r²SCAN": {"site_without_the_guest": {"neighbours": "1 O at a mean 2.02 Å, 5 Ru at a mean 2.66 Å and 3 Al at a mean 2.79 Å", "Voronoi_volume_A3": 14.8}, "guest_to_neighbours_A": {"O": [1.96], "Al": [2.47, 2.54, 2.68], "Ru": [2.62, 2.71, 2.73, 2.85, 2.91]}, "guest_Voronoi_volume_A3": 14.5, "largest_move_of_the_host_A": 0.75, "guest_Bader_charge_e": -0.1, "guest_Hirshfeld_moment_muB": 0.0, "segregation_energy_eV": -0.25}}, {"form": "in place of Ru, 2.6 Å from the plane", "such_places_per_nm2": 0.79, "r²SCAN": {"site_without_the_guest": {"neighbours": "6 Ru at a mean 2.60 Å, 6 Al at a mean 2.87 Å and 2 O at a mean 3.57 Å", "Voronoi_volume_A3": 14.3}, "guest_to_neighbours_A": {"Al": [2.47, 2.83, 2.88, 2.98, 3.03, 3.03], "Ru": [2.53, 2.55, 2.55, 2.59, 2.61, 2.71], "O": [3.1]}, "guest_Voronoi_volume_A3": 14.3, "largest_move_of_the_host_A": 0.2, "guest_Bader_charge_e": -0.17, "guest_Hirshfeld_moment_muB": 0.01, "segregation_energy_eV": -0.15}}, {"form": "in place of Ru, 2.5 Å from the plane (the tightest site)", "such_places_per_nm2": 0.79, "r²SCAN": {"site_without_the_guest": {"neighbours": "7 Al at a mean 2.60 Å and 6 Ru at a mean 2.94 Å", "Voronoi_volume_A3": 13.6}, "guest_to_neighbours_A": {"Al": [2.51, 2.53, 2.61, 2.65, 2.66, 2.68, 2.76], "Ru": [2.6, 2.65, 2.9, 2.97, 3.04, 3.05]}, "guest_Voronoi_volume_A3": 13.7, "largest_move_of_the_host_A": 0.25, "guest_Bader_charge_e": -0.7, "guest_Hirshfeld_moment_muB": 0.0, "segregation_energy_eV": 0.61}}], "lowest_form": {"segregation_energy_eV": {"r²SCAN": -1.18, "PBEsol": -1.25, "RPBE": -1.28}, "agreement": "The methods agree on the sign. In r²SCAN, PBEsol and RPBE the interface binds the guest. They span 0.10 eV, or 8% of the largest."}, "cohesion": {"method": "The cell is parted between its two materials by 13 Å of vacuum, with a dipole correction, and relaxed. The change in the work of separation is the guest's energy on the faces less that in its lowest form at the interface (Rice and Wang's measure), so a positive one strengthens it and a negative one embrittles it. This is ideal brittle parting, with no plasticity, and it matters only as far as the guest gathers there. r²SCAN relaxed 4 of the potential's forms on the faces. The two materials stay joined at the cell's second interface.", "lab_check": "This sort missed its lab check, of the sign of a guest's effect on adhesion. With the guest in the lowest form that counted on either face, r²SCAN (in some cases r²SCAN+rVV10) had the right sign in 12 of 13 cases where it lowers a measured adhesion, and in 6 of 11 where it raises one (3 of 11 before we found values on oxides' faces unsound, and stopped counting them). With the guest kept on the wire's face those were 9 of 13 and 9 of 11. Most of the measurements are loose, and a bare face can be far more reactive than a real one.", "doubts": ["The bare oxygen-rich face is far more reactive than a real one, and the lowest way of pairing its oxygens wasn't searched for.", "Some of these results are doubtful; see the notes after them."], "with_the_guest_on_the_face_of_the_wire": {"form": "in place of Ru, in the outermost plane of the face of RuAl", "r²SCAN": {"site_without_the_guest": {"neighbours": "4 Ru at a mean 2.53 Å and 4 Al at a mean 2.92 Å"}, "guest_to_neighbours_A": {"Ru": [2.52, 2.54, 2.6, 2.62], "Al": [2.88, 2.9, 2.99, 3.03]}, "largest_move_of_the_host_A": 0.08, "guest_Bader_charge_e": -0.01, "guest_Hirshfeld_moment_muB": 0.01, "change_in_work_function_eV": -0.05, "segregation_energy_eV": -0.69}, "PBEsol": {"guest_Hirshfeld_moment_muB": 0.0}, "RPBE": {"guest_Hirshfeld_moment_muB": 0.0}}, "with_the_guest_on_the_face_of_the_other_material": "No value is given. That parting may be the easier one.", "notes_on_the_results": {"doubts": ["In r²SCAN, PBEsol and RPBE, on the faces, the cell without the guest is magnetic, and the guest can change its moments.", "The clean RuAl parts more easily within itself, so this isn't where the joint would break, and its own atoms may also gain by staying on the other face.", "So its faces are metastable, and the value of a guest that disturbs them is unsure by up to about 2.1 eV."]}}, "structure": {"about": "The lowest form at the interface, relaxed in r²SCAN, in Å, from the guest outwards. The interface is normal to z.", "cell": [[0.0, 8.436, 0.0], [-14.914, 0.0, 0.0], [-0.378, -0.368, 24.604]], "atoms": "Cu 0.00 0.00 0.00; O -0.17 1.65 1.19; Al -0.01 1.34 -2.06; Ru 1.25 -0.93 -1.96; Ru -1.36 -0.92 -1.98; O -2.09 -0.07 1.62; Si -1.21 1.07 2.31; Al -2.72 -0.91 0.22; Al 2.71 -1.15 0.08; Al -0.07 3.13 0.17; O 2.87 -0.11 1.46; O 0.50 -1.87 2.77; O -0.35 0.48 3.55; Al 2.88 1.05 -1.97; Al -2.88 1.23 -1.86; Al -0.05 -3.13 -1.92; O 2.43 -2.79 1.06; O -2.80 -2.55 1.02; Si 1.21 -3.18 2.15; Ru 1.57 3.32 -1.83; Ru -1.58 3.35 -1.86; Si 0.18 -0.95 4.07; O -2.13 2.26 2.90; Al -0.07 -0.91 -4.23; O 0.15 -4.09 1.41; Ru 1.43 1.17 -4.10; Ru -1.57 1.17 -4.05; Si 3.87 0.89 2.18; Al 2.87 -2.90 -2.15; O 3.03 2.16 2.75; Ru -3.06 -2.87 -2.12; Ru -4.67 1.03 -0.09; Ru -4.37 -0.85 -1.95; Ru 4.47 -0.96 -1.78; Al 2.89 -0.95 -4.07; Al -3.00 4.20 -0.03; O 1.56 -0.76 4.90; Al -0.05 3.26 -4.06; Al -3.01 -0.94 -4.18; Ru 1.36 -3.05 -4.11; Al 3.28 -4.17 0.21; Ru -1.53 -3.07 -4.09; Si -3.62 -3.21 2.28; O -0.95 -1.61 5.04; O 5.13 1.25 1.15; O 1.97 -3.95 3.35; Ru 4.20 3.27 -1.87; Si 2.59 3.14 3.97; O -2.67 -3.68 3.50; O 4.59 0.18 3.45; Si -2.34 3.29 4.12; O 1.51 2.50 4.99; O -4.06 3.90 1.43; Ru -4.55 3.26 -1.90; O -3.51 -0.94 4.74; Al 2.87 3.29 -4.17; O -4.79 -2.29 2.87; Al -3.06 3.25 -4.08; Al 6.02 -0.54 0.49; O -5.57 1.87 1.57; Ru 4.35 1.16 -4.09; O -0.99 3.41 4.98; Ru -4.54 1.14 -3.95; O 4.63 -2.49 3.38; Al 5.60 2.83 0.22; Ru -6.21 -0.91 -0.27; Al 5.80 1.24 -2.08; Al -0.11 1.18 -6.18; O 4.70 4.03 1.44; Si -2.36 -1.40 5.80; Ru 1.41 -0.93 -6.24; Si 0.18 2.78 5.88; Ru -1.58 -0.94 -6.26; Si -4.96 -1.21 4.08; O -5.63 0.11 3.46; O 6.12 -2.18 1.33; Si 4.95 -1.16 4.26; Al -6.23 1.21 -1.95; O -0.27 1.39 6.53; Si 2.54 -1.23 6.07; Ru 4.39 -3.06 -4.09; O -3.58 2.79 5.04; Ru -5.83 3.44 0.27; Al 5.75 -3.18 -1.95; Al -5.87 -3.02 -1.85; Ru -4.59 -3.08 -4.07; Si 5.57 -3.31 2.35; Al 2.89 1.18 -6.21; Al -0.08 -3.05 -6.26; Al -3.10 1.17 -6.17; O 4.08 -1.27 5.59; Si -6.56 0.90 2.39; O 3.91 3.51 4.83; Ru 1.38 3.27 -6.23; Ru -1.59 3.29 -6.17; Al 5.81 -0.94 -4.20; O -2.25 -0.25 6.93; Al -6.07 -0.94 -4.09; O 2.15 -2.70 6.58; Ru 7.12 -1.01 -1.95; Al 2.87 -3.06 -6.18; O -7.38 -0.07 1.39; Al -3.07 -3.05 -6.18; O -2.77 -2.78 6.54; Ru 4.36 -0.95 -6.23; O 2.51 -0.18 7.31; Ru -4.58 -0.96 -6.17; Si -1.28 0.82 7.65; Al 5.87 3.27 -4.05; Al -6.08 3.25 -4.03; O 0.47 3.82 7.09; O 6.51 -1.08 4.67; O 4.34 1.63 6.62; O -5.94 -1.77 5.24; Ru -7.41 -3.36 0.08; O 7.29 1.81 3.20; Si -5.00 2.99 5.76; Ru 7.32 3.29 -1.77; Ru 4.39 3.28 -6.21; Si 4.88 3.02 6.01; Ru -4.58 3.29 -6.16; O -6.12 3.42 4.66; Al -0.08 -0.95 -8.37; Ru 7.35 1.13 -4.04; O 6.71 -4.08 3.22; Ru 1.36 1.18 -8.31; Si 1.24 -3.36 7.73; Ru -1.59 1.16 -8.30; O -5.38 1.59 6.49; Al 5.87 1.17 -6.19; O 0.23 -2.26 8.32; Si 3.50 0.98 7.84; Al -6.03 1.16 -6.13; O -2.14 2.02 8.29; O 6.36 2.84 5.39; Al 2.87 -0.93 -8.34; O -0.46 0.17 8.86; Ru 7.39 -3.03 -3.96; Si 7.30 3.13 4.11; Al -3.13 -0.92 -8.33; Al -0.15 3.29 -8.32; Ru 1.39 -3.06 -8.32; Ru -1.63 -3.04 -8.33; Al 5.91 -3.05 -6.15; O 2.57 2.08 8.55; Si -3.85 -3.33 7.63; Al -6.11 -3.05 -6.20; Al 2.89 3.27 -8.33; Al -3.07 3.26 -8.32; Ru 4.38 1.17 -8.31; O -4.91 -4.28 6.87; Si -7.38 -1.41 5.88; Ru -4.60 1.19 -8.29; Si 0.07 -1.20 9.53; Ru 7.37 -0.93 -6.21; O -4.59 -2.07 8.29; O 4.95 -4.31 7.18; Ru 4.37 -3.05 -8.25; Ru -4.55 -3.07 -8.28; Si -6.35 0.94 7.62; O 2.17 -3.83 8.97; O 4.54 0.43 8.94; O -7.30 -0.15 6.89; O 6.99 -2.70 6.69; O 5.14 -2.05 8.48; Ru 7.37 3.26 -6.16; Al 5.86 -0.93 -8.33; O -3.16 -4.14 8.84; Si -2.45 3.02 9.52; Al -6.04 -0.95 -8.32; Si 5.99 -3.26 7.83; O -5.55 0.23 8.83; Si 2.47 3.20 9.68; Al -0.09 1.17 -10.42; O 1.41 -0.84 10.38; Ru -1.64 -0.92 -10.45; Ru 1.42 -0.98 -10.52; Al 5.91 3.27 -8.30; Al 2.81 1.22 -10.34; O -0.99 -1.79 10.60; Si -4.98 -1.12 9.53; Al -0.18 -3.03 -10.38; Al -6.09 3.29 -8.32; Al -3.12 1.18 -10.36; Si 5.04 -0.93 9.62; O -1.18 3.57 10.37; Ru 1.33 3.31 -10.44; Ru -1.58 3.26 -10.52; Ru 7.39 1.16 -8.30; Al 2.93 -3.07 -10.34; O -7.23 2.13 8.27; O -3.77 -0.69 10.54; O 1.32 2.81 10.79; Al -3.10 -3.05 -10.46; Ru 4.33 -0.88 -10.49; O -3.35 2.25 10.66; Ru -4.58 -0.93 -10.49; Ru 7.35 -3.04 -8.29; O 3.99 -1.41 10.81; Ru 4.43 3.25 -10.43; O 3.76 3.27 10.69; Ru -4.59 3.27 -10.44; O 6.84 -3.95 9.01; Al 5.94 1.17 -10.36; Al 2.41 -1.37 11.82; Al -6.07 1.16 -10.46; Ru 1.07 0.78 12.09; Al 5.76 -3.00 -10.31; Al -0.41 2.82 11.86; O -6.03 -1.89 10.51; Al -5.97 -3.02 -10.31; Al -0.57 -1.14 12.24; O 6.35 -0.79 10.55; Ru -2.07 0.89 12.15; O 6.33 2.35 10.51; Si -7.49 3.08 9.55; Ru -1.78 -3.43 11.99; O -6.18 3.37 10.47; Al -3.47 -1.56 12.12; Ru 1.02 -3.44 12.27; Ru 7.36 -0.96 -10.45; Al 2.53 2.87 12.29; Ru 3.94 0.70 12.28; Ru -4.72 0.75 12.03; Al -3.54 3.20 12.19; Ru 3.97 -3.40 12.19; Ru 7.33 3.36 -10.57; Al 5.28 2.90 11.87; Al 5.55 -1.43 12.16; Ru -5.28 -3.41 11.98; Al -6.48 -1.13 12.10; Ru 6.82 0.82 12.06; Al -6.33 2.63 12.12; Ru 7.34 -3.18 -12.24"}, "notes_on_the_results": {"doubts": ["The clean interface is only metastable. ", "In r²SCAN and RPBE, at the interface, the cell without the guest is magnetic, which may be an artefact."]}, "run_times": ["relaxations with the learned potential PET-MAD, which propose the guest's sites, 3 runs (128 to 234 atoms): 42 to 743 s each on 16 vCPUs (AMD EPYC, Intel Xeon).", "r²SCAN relaxation, 2 runs (128 atoms): 159 to 208 s each on 8 vCPUs (AMD EPYC, Intel Xeon).", "r²SCAN single point, with a search for lower electronic states, in the DFT code, 12 runs (128 to 234 atoms): 33 to 381 s each on one H100.", "PBEsol stresses of the perfect crystal, for its lattice, in the DFT code (2 atoms): 5 s on 16 vCPUs (AMD EPYC).", "PBEsol single point, with a search for lower electronic states, in the DFT code, 4 runs (128 to 234 atoms): 28 to 127 s each on one H100.", "PBEsol single point, with a search for lower electronic states, in the DFT code, 3 runs (128 to 234 atoms): 25 to 109 s each on one H200.", "RPBE stresses of the perfect crystal, for its lattice, in the DFT code (2 atoms): 5 s on 16 vCPUs (AMD EPYC).", "RPBE single point, with a search for lower electronic states, in the DFT code, 4 runs (128 to 234 atoms): 25 to 183 s each on one H100.", "RPBE single point, with a search for lower electronic states, in the DFT code, 3 runs (128 to 234 atoms): 24 to 135 s each on one H200.", "r²SCAN relaxation, 3 runs (234 atoms): 415 to 1,079 s each on 16 vCPUs (AMD EPYC 9755, Intel Xeon).", "r²SCAN relaxation, 8 runs (234 atoms): 15 to 61 s each on one H200.", "r²SCAN single point, with a search for lower electronic states, in the DFT code, 2 runs (234 atoms): 211 to 313 s each on one H200.", "r²SCAN relaxation, 7 runs (234 atoms): 20 to 137 s each on one H100."]}